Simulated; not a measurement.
{"formula": "KTlZrF6", "space_group": "P-31c", "property": "relaxed structure and formation energy", "method": {"name": "r²SCAN", "program": "our DFT code", "known_error": "On oxides and halides in our tests, it missed measured formation enthalpies by 0.07 eV per atom and volumes by 1% on average. Its competing phases and elements may have used any of our builds. Put on one zero, their energies agreed within 0.13 meV per atom in nine of ten, but about one magnetic run in fifty ended in another state."}, "notes": ["A learned potential took the relaxation's first steps, and DFT finished it. No distortion of lower symmetry was looked for, except any that an order of spins or orbitals brings, so the crystal may be unstable against one.", "The values with spin–orbit coupling rest on a further run, with no atom moved. All the others leave it out. In our tests on six compounds, our DFT code and VASP differed by 0.01 eV per atom on average in the coupling's effect on the formation energy.", "The hull is built from a list of measured and predicted phases of these elements, in the same method. Most of those were relaxed by a learned potential and then loosely by DFT, which in a few left the potential's cell as it was.", "In our tests the cohesive energies of 22 transition metals missed by 0.4 eV per atom on average, and a compound carries its elements' errors in proportion.", "Without spin–orbit coupling, which lowers free atoms of Tl, Pb, Bi and Po, the cohesive energy is too high.", "The formation energy is relative to bcc K, hcp Tl, ω-Zr (lower in r²SCAN than its usual form) and F₂ molecules.", "Our list of phases has no other structure of this formula, so none was compared.", "The gap of a halide in r²SCAN is typically 25 to 35% too narrow, by our tests.", "With spin–orbit coupling a gap in r²SCAN is usually too narrow, so it needn't be nearer the real one than the gap without."], "values": {"formation_energy_eV_per_atom": -3.377, "energy_above_hull_meV_per_atom": 52, "cohesive_energy_eV_per_atom": 4.92, "band_gap_eV": 5.25, "gap_is_direct": true, "least_direct_gap_eV": 5.25, "density_g_per_cm3": 4.18, "volume_Å3_per_atom": 19.81, "magnetic_order": "none", "formation_energy_with_spin_orbit_eV_per_atom": -3.354, "band_gap_with_spin_orbit_eV": 5.03, "least_direct_gap_with_spin_orbit_eV": 5.03, "dimensions_of_bonding": 3, "is_polar": false, "nearest_neighbours_Å": {"Zr–F": 2.02, "K–F": 2.67, "Tl–F": 2.8}, "neighbours": {"K": "6 F at 2.67 Å", "Tl": "6 F at 2.80 Å [TlF₆ octahedron, angles 81 to 99°]", "Zr": "6 F at 2.02 Å [ZrF₆ octahedron, angles 86 to 93°]", "F": "1 Zr at 2.02 Å, 1 K at 2.67 Å and 1 Tl at 2.80 Å"}, "shortest_distances_of_other_pairs_Å": {"K–Zr": 3.75}, "lowest_mixture_of_other_formulas": [{"formula": "K2ZrF6", "space_group": "C2/c", "share_of_atoms": 0.5, "formation_energy_eV_per_atom": -3.696, "structure_is_from": "the Materials Project"}, {"formula": "Tl2ZrF6", "space_group": "C2/c", "share_of_atoms": 0.5, "formation_energy_eV_per_atom": -3.16, "structure_is_by_analogy": true}], "energy_above_that_mixture_meV_per_atom": 52}, "structure": {"cell": {"a": 6.497, "c": 9.752}, "sites": [["K", "2c", "1/3", "2/3", 0.25], ["Tl", "2b", 0, 0, 0], ["Zr", "2d", "2/3", "1/3", 0.25], ["F", "12i", 0.0718, 0.4099, 0.6358]], "relaxed_in": "r²SCAN", "before_relaxation": {"source": "a calculated one from the Alexandria database", "space_group": "P-31c", "cell": {"a": 6.587, "c": 9.978}, "sites": [["K", "2c", "1/3", "2/3", 0.25], ["Tl", "2b", 0, 0, 0], ["Zr", "2d", "2/3", "1/3", 0.25], ["F", "12i", 0.0719, 0.4092, 0.6369]]}}, "notes_on_the_results": {"notes": ["Through its 6 F, Tl shares corners with 6 Zr. Through its 6 F, Zr shares corners with 6 Tl. That count leaves out K.", "No moments survive from a start with parallel spins.", "The band gap is direct, at Γ."]}, "run_times": {"relaxation_and_ground_state": ["The learned potential PET-MAD, first guess at the structure, which DFT may not use (18 atoms): 8 s on 4 vCPUs (AMD EPYC).", "Our DFT code, r²SCAN single point, 2 runs (18 atoms): 9 s (18 k-points) and 17 s (24 k-points, spin-polarised) on 4 vCPUs (Intel Xeon).", "Our DFT code, r²SCAN relaxation (18 atoms, 24 k-points, 7 steps): 21 s on 4 vCPUs (Intel Xeon).", "Our DFT code, r²SCAN relaxation (18 atoms, 144 k-points, 2 steps): 5 s on 16 vCPUs (AMD EPYC).", "Our DFT code, r²SCAN single point with band energies (18 atoms, 24 k-points, bands at 50 k-points): 12 s on 16 vCPUs (Intel Xeon).", "Our DFT code, r²SCAN single point with band energies (18 atoms, 24 k-points, bands at 3 k-points): 11 s on 4 vCPUs (Intel Xeon).", "Our DFT code, r²SCAN+SOC single point with band energies, 2 runs (18 atoms, 18 k-points): 8 s (bands at 8 k-points) and 15 s (with a search for the band edges over many further k-points) on 16 vCPUs.", "Together these used 15 vCPU-minutes."]}}